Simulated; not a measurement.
{"formula": "Sc2Os5B4", "space_group": "Pbam", "property": "electric field gradients and quadrupole couplings", "method": {"name": "r²SCAN", "program": "dft", "known_error": "These runs use's own PAW data, which differ from the ground state's."}, "notes": ["The gradients are for atoms at rest. Vzz is the tensor's principal value of largest size. A coupling is the size of eQVzz/h, for the isotope's tabulated quadrupole moment Q (Stone, IAEA, INDC(NDS)-0833, 2021). A site's number counts its element's sites in the structure's order.", "Spin–orbit coupling is left out, which can move the gradients at and beside Os. In our tests it moved some heavy elements' by next to nothing, and Bi's in Bi₂Se₃ by over half."], "caution": "Some of these results are doubtful; see the notes after them.", "values": {"sites": {"Sc": {"Vzz_1e21_V_per_m2": 3.99, "asymmetry": 0.32, "isotope": "45Sc", "quadrupole_coupling_size_MHz": 21.2, "highest_NQR_line_MHz": 4.5}, "Os1": {"Vzz_1e21_V_per_m2": -22.7, "asymmetry": 0.46, "Vzz_axis": "at 57° to its shortest bond (to B)", "isotope": "189Os", "quadrupole_coupling_size_MHz": 472, "highest_NQR_line_MHz": 244}, "Os2": {"Vzz_1e21_V_per_m2": -13.2, "asymmetry": 0.52, "Vzz_axis": "at 55° to its shortest bond (to B)", "isotope": "189Os", "quadrupole_coupling_size_MHz": 275, "highest_NQR_line_MHz": 144}, "Os3": {"Vzz_1e21_V_per_m2": -12.0, "asymmetry": 0.5, "Vzz_axis": "at 61° to its shortest bond (to B)", "isotope": "189Os", "quadrupole_coupling_size_MHz": 250, "highest_NQR_line_MHz": 130}, "B1": {"Vzz_1e21_V_per_m2": -0.33, "asymmetry": 0.83, "isotope": "11B", "quadrupole_coupling_size_MHz": 0.322, "highest_NQR_line_MHz": 0.179}, "B2": {"Vzz_1e21_V_per_m2": -0.11, "asymmetry": 0.12, "isotope": "11B", "quadrupole_coupling_size_MHz": 0.112, "highest_NQR_line_MHz": 0.056}}}, "structure": {"cell": {"a": 8.511, "b": 10.107, "c": 3.012}, "sites": [["Sc", "4g", 0.1559, 0.1806, 0], ["Os", "2b", 0, 0, 0.5], ["Os", "4h", 0.0959, 0.7382, 0.5], ["Os", "4h", 0.1587, 0.4521, 0.5], ["B", "4g", 0.0382, 0.5899, 0], ["B", "4g", 0.1484, 0.8984, 0]], "relaxed_in": "r²SCAN", "starting_structure": "a calculated one from the Materials Project"}, "ground_state": {"method": "r²SCAN", "program": "dft", "energy_above_hull_meV_per_atom": 11, "magnetic_order": "none"}, "notes_on_the_results": {"notes": ["By Löwdin's projections in the DFT code, Os1's d orbitals hold 7.00 electrons, and dxy + dx²−y² − (dxz + dyz)/2 − dz² is −0.09, with z along the axis of Vzz; Os2's d orbitals hold 7.02 electrons, and dxy + dx²−y² − (dxz + dyz)/2 − dz² is −0.03, with z along the axis of Vzz; Os3's d orbitals hold 6.88 electrons, and dxy + dx²−y² − (dxz + dyz)/2 − dz² is −0.28, with z along the axis of Vzz. These counts move charge from anions to cations, so they compare only between sites with like neighbours, and to about 0.03 electron. A positive imbalance makes Vzz more positive, but uneven p orbitals, which aren't counted, often outweigh it.", "At Sc, B1 and B2, a coarser mesh of k-points may change the gradient by up to a quarter, or by 0.04 × 10²¹ V/m² where it is small.", "We haven't compared a gradient at Os1, Os2 and Os3 with measurement, so the known error doesn't cover it.", "Where the asymmetry is near 1, Vzz's sign and axis say little."]}, "run_times": {"this_property": ["r²SCAN single point with electric field gradients (22 atoms, 720 k-points): 2.1 min on 4 vCPUs (Intel Xeon).", "r²SCAN single point with electric field gradients on a coarser k-mesh as a check (22 atoms, 360 k-points): 94 s on 4 vCPUs (Intel Xeon).", "r²SCAN single point (22 atoms, 360 k-points): 23 s on 16 vCPUs (AMD EPYC).", "Together these used 21 vCPU-minutes."]}}